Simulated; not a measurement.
{"formula": "HfZrO4", "space_group": "I4_1/a", "property": "elastic stiffness", "method": {"name": "r²SCAN, from the stresses under strains of about 1% with the atoms relaxed, at 0 K", "program": "dft", "known_error": "In our tests of r²SCAN on semiconductors and insulators without moments, the bulk modulus was typically 6% from the measured one (167 crystals), and the shear modulus 4%, mostly too high (57)."}, "notes": ["The constants are the independent ones, in Voigt's notation, with x along a and y in the plane of a and b.", "The first three moduli are a polycrystal's, as Hill's means of Reuss's and Voigt's bounds, and they give the sound speeds and the Debye temperature. The hydrostatic bulk modulus is a single crystal's, in the limit of zero pressure. The minimum conductivity is Cahill's estimate of what vibrations alone would carry in the same solid fully disordered, at high temperature, and isn't the crystal's.", "An elastically stable crystal can still have unstable vibrations.", "The values leave out spin–orbit coupling.", "The remaining notes are on the crystal's structure and ground state.", "The gap in r²SCAN is typically 20 to 30% too narrow, by our tests."], "caution": "Some of these results are doubtful; see the notes after them.", "structure": {"origin_choice": 2, "cell": {"a": 5.076, "c": 10.43}, "sites": [["Hf", "4a", 0, 0.25, 0.125], ["Zr", "4b", 0, 0.25, 0.625], ["O", "16f", 0.2486, -0.0012, 0.7768]], "relaxed_in": "r²SCAN", "starting_structure": "a calculated one from the Materials Project"}, "values": {"bulk_modulus_GPa": 194, "shear_modulus_GPa": 66.5, "young_modulus_GPa": 179, "poisson_ratio": 0.35, "elastically_stable": true, "elastic_constants_GPa": {"C11": 488, "C12": 135, "C13": 65.9, "C33": 304, "C44": 22.4, "C66": 68.0, "C16": 2.2}, "density_g_per_cm3": 8.25, "hydrostatic_bulk_modulus_GPa": 187, "bulk_modulus_bounds_GPa": [187, 201], "shear_modulus_bounds_GPa": [42.9, 90.1], "universal_anisotropy_index": 5.6, "bulk_over_shear_modulus": 2.92, "young_moduli_along_x_y_z_GPa": [443, 443, 290], "linear_compressibilities_along_x_y_z_per_TPa": [1.32, 1.32, 2.72], "longitudinal_sound_speed_km_per_s": 5.85, "transverse_sound_speed_km_per_s": 2.84, "mean_sound_speed_km_per_s": 3.19, "debye_temperature_K": 425, "minimum_lattice_thermal_conductivity_W_per_m_K": 1.3}, "ground_state": {"method": "r²SCAN", "program": "dft", "energy_above_hull_meV_per_atom": 38, "magnetic_order": "none"}, "notes_on_the_results": {"notes": ["The crystal is so anisotropic that its polycrystal's shear modulus, and what follows from that, is only a rough guide."]}, "run_times": {"this_property": ["r²SCAN relaxation in a fixed cell for the elastic constants, 4 runs (12 atoms, 128 k-points, 5 steps): 12 to 19 s each on 16 vCPUs (AMD EPYC), summing to 62 s.", "r²SCAN relaxation in a fixed cell for the elastic constants (12 atoms, 128 k-points, 1 step): 9 s on 4 vCPUs (AMD EPYC).", "Together these used 17 vCPU-minutes."]}}